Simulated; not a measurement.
{"formula": "La6MnSb15", "space_group": "Imm2", "property": "relaxed structure and formation energy", "method": {"name": "r²SCAN+rVV10", "program": "dft"}, "notes": ["A learned potential took the relaxation's first steps, and DFT finished it. No distortion of lower symmetry was looked for, except any that an order of spins or orbitals brings, so the crystal may be unstable against one.", "The values with spin–orbit coupling rest on a further run, with no atom moved and the spins started along c. All the others leave it out.", "The hull is built from a list of measured and predicted phases of these elements, in the same method. Most of those were relaxed by a learned potential and then loosely by DFT, which in a few left the potential's cell as it was.", "In our tests the cohesive energies of 22 transition metals missed by 0.4 eV per atom on average, and a compound carries its elements' errors in proportion.", "The states at the Fermi level are averaged over about 0.1 eV.", "A label such as La1 counts that element's sites, in the structure's order.", "Our list of phases has no other structure of this formula, so none was compared.", "r²SCAN+rVV10 can give a metal moments that are too large, or that the real one lacks, and can choose the wrong order."], "caution": "Some of these results are doubtful; see the notes after them.", "values": {"formation_energy_eV_per_atom": -0.873, "energy_above_hull_meV_per_atom": 2, "cohesive_energy_eV_per_atom": 4.09, "band_gap_eV": 0.0, "states_at_fermi_level_per_eV_per_atom": 0.29, "unenhanced_sommerfeld_coefficient_mJ_per_K2_per_mol_of_atoms": 0.68, "density_g_per_cm3": 6.82, "volume_Å3_per_atom": 30.04, "magnetic_order": "ferromagnetic", "kind_of_order_is_decided_in_this_method": false, "net_moment_μB_per_formula_unit": 3.83, "formation_energy_with_spin_orbit_eV_per_atom": -0.876, "band_gap_with_spin_orbit_eV": 0.0, "states_at_fermi_level_with_spin_orbit_per_eV_per_atom": 0.29, "dimensions_of_bonding": 3, "is_polar": true, "nearest_neighbours_Å": {"Mn–Sb": 2.66, "Sb–Sb": 2.94, "La–Sb": 3.27}, "neighbours": {"La1": "9 Sb at 3.28 to 3.52 Å and 1 Mn at 3.46 Å", "La2": "9 Sb at 3.30 to 3.42 Å", "La3": "10 Sb at 3.27 to 3.86 Å", "Mn": "6 Sb (2 at 2.66, 2 at 2.79 and 2 at 2.85 Å) and 2 La at 3.46 Å", "Sb1": "4 Sb (2 at 2.98 and 2 at 3.42 Å, the nearest two 92° apart) and 4 La (2 at 3.37 and 2 at 3.47 Å)", "Sb2": "5 Sb (1 at 2.94 and 4 at 3.09 Å) and 2 La at 3.79 Å", "Sb3": "2 Mn at 2.85 Å, 5 Sb (1 at 2.94 and 4 at 3.26 Å) and 2 La at 3.86 Å [1 more Sb at 3.66 Å]", "Sb4": "2 Mn at 2.79 Å (101° apart), 2 Sb at 3.42 Å and 4 La at 3.44 Å", "Sb5": "2 Sb at 2.98 Å (92° apart) and 4 La at 3.42 Å", "Sb6": "4 Sb (2 at 3.05 and 2 at 3.09 Å) and 3 La (1 at 3.38 and 2 at 3.44 Å)", "Sb7": "1 Mn at 2.66 Å, 4 Sb (2 at 2.99 and 2 at 3.26 Å) and 3 La (2 at 3.31 and 1 at 3.43 Å)", "Sb8": "4 Sb (2 at 2.99 and 2 at 3.06 Å) and 4 La (1 at 3.41, 2 at 3.42 and 1 at 3.44 Å)", "Sb9": "6 La (2 at 3.27, 2 at 3.28 and 2 at 3.30 Å) [trigonal prism]", "Sb10": "4 Sb (2 at 3.05 and 2 at 3.06 Å) and 4 La (1 at 3.29, 2 at 3.40 and 1 at 3.52 Å)"}, "lowest_mixture_of_other_formulas": [{"formula": "LaSb2", "space_group": "Cmce", "share_of_atoms": 0.818, "formation_energy_eV_per_atom": -1.043, "structure_is_from": "the Materials Project"}, {"formula": "MnSb", "space_group": "P6_3/mmc", "share_of_atoms": 0.091, "formation_energy_eV_per_atom": -0.24, "structure_is_from": "the Materials Project"}, {"formula": "Sb", "share_of_atoms": 0.091}], "energy_above_that_mixture_meV_per_atom": 2}, "structure": {"cell": {"a": 4.29, "b": 19.888, "c": 15.493}, "sites": [["La", "4d", 0, 0.1337, 0], ["La", "4d", 0, 0.1342, 0.2763], ["La", "4d", 0, 0.3223, 0.1353], ["Mn", "2a", 0, 0, 0.8574], ["Sb", "2a", 0, 0, 0.1439], ["Sb", "2b", 0, 0.5, 0.0464], ["Sb", "2b", 0, 0.5, 0.2359], ["Sb", "2b", 0, 0.5, 0.4723], ["Sb", "2b", 0, 0.5, 0.7776], ["Sb", "4d", 0, 0.1032, 0.4908], ["Sb", "4d", 0, 0.1188, 0.7791], ["Sb", "4d", 0, 0.2946, 0.3547], ["Sb", "4d", 0, 0.3017, 0.6374], ["Sb", "4d", 0, 0.3009, 0.9248]], "relaxed_in": "r²SCAN+rVV10", "before_relaxation": {"source": "a calculated one from the Alexandria database", "space_group": "Imm2", "cell": {"a": 4.314, "b": 19.999, "c": 15.55}, "sites": [["La", "4d", 0, 0.1341, 0], ["La", "4d", 0, 0.1344, 0.2762], ["La", "4d", 0, 0.3225, 0.136], ["Mn", "2a", 0, 0, 0.8563], ["Sb", "2a", 0, 0, 0.1433], ["Sb", "2b", 0, 0.5, 0.0508], ["Sb", "2b", 0, 0.5, 0.243], ["Sb", "2b", 0, 0.5, 0.4686], ["Sb", "2b", 0, 0.5, 0.7781], ["Sb", "4d", 0, 0.1025, 0.4914], ["Sb", "4d", 0, 0.1185, 0.7807], ["Sb", "4d", 0, 0.2939, 0.356], ["Sb", "4d", 0, 0.3012, 0.6376], ["Sb", "4d", 0, 0.3015, 0.9252]]}}, "notes_on_the_results": {"notes": ["The formation energy is relative to double hcp La, antiferromagnetic δ-Mn (lower in r²SCAN+rVV10 than its usual form) and rhombohedral Sb.", "The relaxed crystal is itself among the listed phases, one built by analogy with a form of Ce₆MnSb₁₅.", "The magnetic order is undecided, since the lowest states are too close to rank with confidence."], "on_the_method": {"known_error": "On compounds with a large volume per atom in our tests, it missed measured formation enthalpies by 0.06 eV per atom and volumes by 1.7% on average. Its competing phases and elements may have used any of our builds. Put on one zero, their energies agreed within 0.13 meV per atom in nine of ten, but about one magnetic run in fifty ended in another state."}}, "run_times": {"relaxation_and_ground_state": ["The learned potential PET-OMat, first guess at the structure, which DFT may not use (22 atoms): 8 s on 4 vCPUs (Intel Xeon).", "r²SCAN+rVV10 single point, 12 runs (spin-polarised): from 28 s (22 atoms, 24 k-points) to 7.5 min (44 atoms, 80 k-points) on 16 vCPUs (Intel Xeon), summing to 27 min.", "r²SCAN+rVV10 relaxation (22 atoms, 81 k-points, spin-polarised, 7 steps): 2.3 min on 16 vCPUs (Intel Xeon).", "r²SCAN+rVV10 single point (44 atoms, 80 k-points, spin-polarised): 26 min on 32 vCPUs (Intel Xeon).", "r²SCAN+rVV10 single point with band energies (22 atoms, 160 k-points, bands at 100 k-points, spin-polarised): 6.3 min on 16 vCPUs (Intel Xeon).", "r²SCAN+rVV10 single point with density of states (22 atoms, 48 k-points, 384-point k-mesh for the density of states, spin-polarised): 59 s on 16 vCPUs (AMD EPYC).", "r²SCAN+rVV10+SOC single point with density of states (22 atoms, 48 k-points, 384-point k-mesh for the density of states): 6.8 min on 16 vCPUs (Intel Xeon).", "Together these used 25 vCPU-hours."]}}